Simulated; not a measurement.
{"formula": "Y6GaAl2", "space_group": "Immm", "property": "surface energy and work function", "of": {"face": "(1 1 0)", "termination": "half a plane of Ga, with Y at 0.62 Å beneath it as cut"}, "method": {"name": "r²SCAN on a slab", "program": "dft", "known_error": "In our r²SCAN tests, work functions were 0.2 eV too low on average and up to 0.7 (37 faces of 16 crystals), and five elements' mean surface energies within 21% of measurement; compounds' are untested."}, "notes": ["The surface stress is rough: in our test on one face of a metal, it went from 0.8 to 1.9 N/m with the mesh and the thickness.", "The cut leaves half of one plane on each side, and a face that ends in a whole plane can have very different values.", "The cut breaks 19.4 Y–Y (3.53 to 3.78 Å), 13.9 Y–Ga (3.12 to 3.89 Å) and 2.8 Y–Al (3.14 Å) bonds per nm², for the two new faces together.", "The slab is bare and stoichiometric. A learned potential (PET-OMat) chose its cut and starting positions, from which r²SCAN relaxed it. A reconstruction may have been missed, and no other thickness was tried."], "structure": {"cell": {"a": 9.679, "b": 9.836, "c": 10.455}, "sites": [["Y", "8l", 0, 0.2917, 0.3239], ["Y", "8m", 0.1951, 0, 0.2469], ["Y", "8n", 0.1762, 0.2654, 0], ["Ga", "2a", 0, 0, 0], ["Ga", "2c", 0.5, 0.5, 0], ["Al", "4e", 0.357, 0, 0], ["Al", "4j", 0.5, 0, 0.3778]], "relaxed_in": "r²SCAN", "starting_structure": "a calculated one from the Alexandria database", "slab": {"atoms": 72, "thickness_A": 13.8, "surface_cell": {"a": 10.45, "b": 13.8, "gamma": 90.0}}}, "values": {"surface_energy_J_per_m2": 1.14, "work_function_eV": 3.4, "tensile_surface_stress_averaged_over_directions_N_per_m": 0.2, "outer_atoms_move_out_from_slab_middle_A": {"Ga": {"least": -0.83, "greatest": -0.72}}}, "ground_state": {"method": "r²SCAN", "program": "dft", "energy_above_hull_meV_per_atom": 43, "magnetic_order": "none"}, "notes_on_the_results": {"notes": ["Relaxing forms new Y–Ga bonds of 2.92 Å in place of severed ones.", "Another cut of this face gives 1.16 J/m², as the mean of its two sides."]}, "run_times": {"this_property": ["The learned potential PET-OMat, first guess at the structure, which DFT may not use (18 atoms): 13 s on 4 vCPUs (AMD EPYC).", "The learned potential PET-OMat, screening and relaxations of candidate slabs, 3 runs (at most 112 atoms): from 72 s (1 face) to 6.2 min (13 faces) on 16 vCPUs, summing to 9.2 min.", "r²SCAN relaxation in a fixed cell, 6 runs (cell with vacuum): from 43 s (36 atoms, 25 k-points, 5 steps) to 2.3 min (72 atoms, 15 k-points, 6 steps) on 16 vCPUs, summing to 8.6 min.", "r²SCAN single point, 12 runs: from 35 s (36 atoms, 49 k-points, cell with vacuum) to 4.2 min (72 atoms, 28 k-points, cell with vacuum) on 16 vCPUs, summing to 21 min.", "Together these used 10 vCPU-hours.", "These runs were for 6 cuts of its faces together."]}}